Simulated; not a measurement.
{"film": "amorphous In–Ga–Zn oxide (In:Ga:Zn = 2:1:1)", "defect": "one added H", "method": "Plane-wave PAW DFT in VASP 6.6.1, with the potentials In_d, Ga_d_GW, Zn, O and H, at 450 eV, in a periodic amorphous cell of about 72 metal atoms, made self-consistent at the one k-point (¼, ¼, ¼). Each run begins with a rough one in PBEsol, which in a charged cell gives a BRMIX warning, as it starts from neutral atoms. Every run is a single point at a structure that r²SCAN relaxed in our DFT code, in a cell that a learned potential had quenched. A defect's structure is a minimum from a search about one site. It needn't be the lowest there, nor its charge the stable one. The cell has one defect for about 100 O, and a uniform background cancels any charge. Its O are matched to the perfect film's by the least movement, which also names any vacant site, and a distance from the defect is from the nearest of that site and its H. The O K edge is the absorption of X-rays by one O's 1s electron, in the dipole approximation, as the mean of three polarisations. The cell is made self-consistent, without spin, with a whole 1s electron or half of one taken from that O and from the cell, in the meta-GGA r²SCAN or LAK. With that density held, the empty levels are found at four special k-points. A line's energy is its level, plus the cost in total energy of the whole hole in the same functional, plus one constant for each method, which puts crystalline ZnO's highest peak at 537.6 eV, the median of seven published spectra, which span 1.1 eV. Lines are Gaussians, 1 eV wide at half height, and there are no vibrations or excitations of a second electron. Everything is for 528 to 548 eV. The edge is where the cross-section first reaches 0.25 Mb, the mean energy is weighted by it, and a peak is a maximum that stands out by 3% of the highest. An initial-state shift is the depth of r²SCAN's 1s level with no hole, less the mean in the perfect cell. For that, the levels of the half of the atoms that lie furthest from the defect are aligned with the perfect cell's. The O is the hydroxyl's, or at a vacancy the one within 4 Å whose level the vacancy changes most, up or down. It's compared with the O at the same site of the perfect film. A film's spectrum would be the mean over all its O. The initial-state shifts aren't corrected for the charged defect's periodic images or background. In, Ga and Zn count as bonded to O within 2.65, 2.35 and 2.5 Å, and to H within 2.45, 2.2 and 2.25, and H to O within 1.3.", "film's_making": "The film is modelled by 8 cubic, periodic and stoichiometric cells of 171 atoms, with no surface and no hydrogen of their own. A learned potential cooled each from a melt, at 10 K/ps from 1,900 to 700 K, at no pressure. r²SCAN relaxed the cells to zero pressure, though a cube keeps a shear stress of about 1 GPa, and aged them: it put a vacancy (neutral, and +2) or a proton at each O, or a hydride beside each metal atom, relaxed, undid that and relaxed again, and kept any form that was over 0.04 eV lower with no O–O or metal–metal bond. A wider search can still find lower ones. A sputtered or ALD film isn't made so, and its structure may differ.", "known_errors": "At three sites in r²SCAN with a whole hole, a 3×3×3 mesh in place of the four k-points changed the cross-section by 1% on average, and moved the edge and peaks by at most 0.1 eV, though a faint peak can come or go. No larger cell was tried, and no second code has repeated a spectrum.", "lab_check": "Six measured peaks of crystalline β-Ga₂O₃, In₂O₃ and Mg(OH)₂ were compared with our nearest ones. On the scale that we had fixed beforehand, from the highest peaks of ZnO and MgO, r²SCAN's with a whole hole were 1.0 eV off on average, or 30% of the peaks' spacing, which misses our bar of 15%. That matched different peaks of MgO, so after seeing the spectra we set the scale here on ZnO alone. On it the miss is 0.5 eV (15%) with a whole hole in either functional, which is no fresh test. Half a hole does as well on the oxides, but gives no separate first peak in the hydroxide. The heights weren't checked, and we found no measured spectrum of a film like these or of a defect.", "series": "O K edges: added H atoms in amorphous In–Ga–Zn oxide (In:Ga:Zn = 2:1:1)", "cell": {"name": "cell 1, site 106", "atoms_with_no_defect": "In36 Ga18 Zn18 O99", "side_Å": 13.07, "film's_density_g/cm³": 6.1}, "charge": "+1", "hydrogen_is": "a hydroxyl", "atoms_within_4_Å_of_the_defect_or_described_below,_by_their_numbers_in_this_cell,_xyz_in_Å": "H 171: 0.00 0.00 0.00; O 162: -0.73 0.19 -0.61; O 114: -0.95 -0.10 2.19; In 26: -2.51 -0.24 0.73; In 23: -0.86 2.51 0.07; In 13: 0.10 0.21 -2.64; O 86: 1.18 2.37 0.30; Zn 54: 1.99 -1.96 0.55; O 93: 0.24 2.27 -2.08; Ga 45: -0.72 -1.96 2.44; O 80: 1.02 -2.33 2.06; O 170: 3.18 -0.86 -0.28; O 160: -2.15 -2.29 1.31; O 152: -2.90 1.91 0.48; O 99: 0.35 -2.05 -2.83; O 136: 2.12 0.10 -3.08; Ga 41: 2.00 2.91 -1.44; O 134: -3.67 -0.90 -0.89; In 24: -0.59 1.35 3.64; O 137: 1.90 -3.45 -0.65; O 116: -1.22 3.04 2.30", "O": "atom 162", "is": "a hydroxyl's O", "neighbours_(and_how_many_O_each_metal_has)": "In at 2.20 Å (5 O), In at 2.27 Å (6 O), In at 2.42 Å (6 O); H at 0.970 Å", "from_the_defect_Å": 0.97, "in_the_perfect_film": "In at 2.07 Å (5 O), In at 2.12 Å (6 O), In at 2.15 Å (6 O)", "moved_from_there_Å": 0.14, "initial-state_shift_in_r²SCAN_eV": 1.48, "of_which_the_change_from_the_perfect_film_eV": 1.83, "absorption_in_the_perfect_film": {"cross-section_in_Mb_at_every_0.5_eV_from_528_eV": {"r²SCAN, whole hole": "0.00 0.00 0.00 0.00 0.03 0.11 0.32 0.60 0.72 0.80 0.87 0.78 0.60 0.57 0.63 0.66 0.60 0.55 0.53 0.54 0.51 0.49 0.58 0.72 0.67 0.49 0.40 0.42 0.45 0.45 0.45 0.44 0.38 0.38 0.41 0.44 0.45 0.41 0.35 0.33 0.32", "r²SCAN, half a hole": "0.00 0.00 0.00 0.02 0.05 0.15 0.34 0.57 0.75 0.90 0.95 0.84 0.74 0.74 0.76 0.72 0.67 0.67 0.70 0.67 0.59 0.60 0.73 0.84 0.76 0.59 0.53 0.55 0.53 0.55 0.57 0.49 0.44 0.46 0.49 0.53 0.50 0.44 0.41 0.38 0.36", "LAK, whole hole": "0.00 0.00 0.00 0.01 0.04 0.14 0.37 0.61 0.71 0.81 0.88 0.77 0.61 0.60 0.65 0.63 0.56 0.52 0.51 0.50 0.47 0.45 0.54 0.67 0.63 0.47 0.41 0.44 0.47 0.45 0.43 0.42 0.38 0.39 0.41 0.43 0.43 0.38 0.32 0.30 0.30"}, "peaks_in_eV_(and_Mb)": {"r²SCAN, whole hole": "533.0 (0.87), 535.4 (0.66), 539.6 (0.73), 543.1 (0.46), 545.9 (0.45)", "r²SCAN, half a hole": "532.9 (0.95), 537.1 (0.70), 539.5 (0.85), 542.8 (0.57), 545.6 (0.53)", "LAK, whole hole": "532.9 (0.88), 535.1 (0.65), 539.6 (0.68), 542.0 (0.47), 545.7 (0.44)"}, "edge_eV": {"r²SCAN, whole hole": 530.86, "r²SCAN, half a hole": 530.79, "LAK, whole hole": 530.77}, "mean_energy_eV": {"r²SCAN, whole hole": 538.38, "r²SCAN, half a hole": 538.48, "LAK, whole hole": 538.29}}, "absorption_with_the_defect": {"cross-section_in_Mb_at_every_0.5_eV_from_528_eV": {"r²SCAN, whole hole": "0.00 0.00 0.00 0.00 0.00 0.00 0.00 0.00 0.02 0.09 0.23 0.54 1.06 1.41 1.28 1.00 0.73 0.59 0.64 0.81 0.87 0.78 0.71 0.70 0.67 0.63 0.56 0.55 0.55 0.52 0.51 0.46 0.42 0.45 0.44 0.40 0.39 0.41 0.42 0.40 0.41", "r²SCAN, half a hole": "0.00 0.00 0.00 0.00 0.00 0.00 0.00 0.00 0.01 0.06 0.19 0.43 0.69 0.95 1.13 1.05 0.82 0.68 0.73 0.81 0.77 0.77 0.93 1.00 0.92 0.80 0.78 0.77 0.70 0.63 0.60 0.56 0.58 0.61 0.54 0.49 0.48 0.49 0.48 0.48 0.51", "LAK, whole hole": "0.00 0.00 0.00 0.00 0.00 0.00 0.00 0.00 0.03 0.14 0.28 0.58 1.16 1.39 1.15 0.94 0.77 0.64 0.67 0.78 0.82 0.74 0.65 0.63 0.63 0.60 0.52 0.51 0.53 0.51 0.50 0.47 0.42 0.44 0.45 0.41 0.39 0.41 0.41 0.39 0.40"}, "peaks_in_eV_(and_Mb)": {"r²SCAN, whole hole": "534.6 (1.41), 537.9 (0.87)", "r²SCAN, half a hole": "535.1 (1.14), 537.6 (0.81), 539.4 (1.00), 544.3 (0.61)", "LAK, whole hole": "534.4 (1.40), 537.9 (0.82)"}, "edge_eV": {"r²SCAN, whole hole": 533.04, "r²SCAN, half a hole": 533.14, "LAK, whole hole": 532.9}, "mean_energy_eV": {"r²SCAN, whole hole": 539.19, "r²SCAN, half a hole": 539.83, "LAK, whole hole": 539.12}}, "change_from_the_perfect_film_eV": {"edge": {"r²SCAN, whole hole": 2.18, "r²SCAN, half a hole": 2.34, "LAK, whole hole": 2.13}, "mean energy": {"r²SCAN, whole hole": 0.8, "r²SCAN, half a hole": 1.35, "LAK, whole hole": 0.83}}, "run_times": ["r²SCAN ground state, with core levels and field gradients, in VASP, 2 runs (171 to 172 atoms): 571 to 657 s each on 16 vCPUs (AMD EPYC).", "r²SCAN single point with a core hole, and its absorption at that density, in VASP, 2 runs (171 to 172 atoms): 2,121 to 3,094 s each on 16 vCPUs (AMD EPYC, Intel Xeon).", "r²SCAN single point with half a core hole, and its absorption at that density, in VASP, 2 runs (171 to 172 atoms): 2,470 to 2,801 s each on 16 vCPUs (AMD EPYC).", "LAK single point with a core hole, and its absorption at that density, in VASP, 2 runs (171 to 172 atoms): 2,148 to 3,093 s each on 16 vCPUs (AMD EPYC, Intel Xeon).", "LAK ground state, with core levels and field gradients, in VASP, 2 runs (171 to 172 atoms): 1,067 to 1,118 s each on 16 vCPUs (AMD EPYC)."]}